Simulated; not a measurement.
{"formula": "CsAg5Te3", "space_group": "P4_2/mnm", "property": "point defect", "of": {"defect": "Sb on Te's site", "site": ["Te", "8i", 0.1765, 0.6146, 0]}, "method": {"name": "HSE06 supercell at one k-point, with the atoms held where r²SCAN+rVV10 left them after a search in PBEsol, and corrected for its size", "program": "VASP 6.6.1, with our DFT code for the band gap and the permittivities, and pydefect 0.10.1 for the correction"}, "notes": ["Only the nearest neighbours are listed, so longer bonds may be left out.", "The remaining notes are on the crystal's structure and ground state.", "The ground state's band edges weren't searched for again with spin–orbit coupling, so its gap with that may be too wide. The ground state's two gaps alone don't show whether spin–orbit coupling has inverted the bands.", "r²SCAN+rVV10 puts Cu's and Ag's filled d levels too high, so such a compound's gap is typically 0.6 to 1.1 eV too narrow, and can close."], "caution": "Some of these results are doubtful; see the notes after them.", "values": {"host_band_gap_eV": 0.52, "stable_charges": [0, -1], "transition_levels": [{"charges": "0/-1", "above_valence_band_eV": null, "below_conduction_band_eV": null}]}, "structure": {"cell": {"a": 14.619, "c": 4.547}, "sites": [["Cs", "4f", 0.1114, 0.1114, 0], ["Ag", "4g", 0.1802, 0.8198, 0], ["Ag", "8i", 0.0143, 0.3977, 0], ["Ag", "8i", 0.211, 0.415, 0], ["Te", "4f", 0.3998, 0.3998, 0], ["Te", "8i", 0.1765, 0.6146, 0]], "relaxed_in": "r²SCAN+rVV10", "starting_structure": "a measured one from the Crystallography Open Database"}, "ground_state": {"method": "r²SCAN+rVV10", "program": "our DFT code", "energy_above_hull_meV_per_atom": 0, "magnetic_order": "none"}, "notes_on_the_results": {"notes": ["Charges from +1 to −1 were calculated, in a supercell of 108 atoms whose images lie 13.6 Å apart. There, at one mean-value k-point, away from Γ, VASP relaxed nine defect structures with PBEsol, and then, with r²SCAN+rVV10, the best at each charge that the defect held. A relaxation stops, often at its first step in the second functional, once it is predicted to gain under 4 meV more in the first or 8 meV in the second, and that gain is counted. One that runs out of steps may have up to 50 meV left. The size correction (after Kumagai and Oba) uses a static permittivity taken as 15.7 to 19.2 by axis. In our DFT code's perturbation theory with r²SCAN a polar vibration is too near zero in frequency to fix the permittivity, and that vibration is taken as real and very soft. That functional gives this crystal a direct gap of only 0.20 eV, so the permittivity is a rough one, from a coarse k-mesh that avoids the points of high symmetry. Of two sites it is on the one that is lowest at a charge of −1, by 0.80 eV in PBEsol. Its other charges were started only there, and on another site its levels may differ.", "VASP then ran HSE06 on three of the defect's structures and on the perfect cell, with the atoms held. Those are the states that were stable in r²SCAN or might become so, and the hybrid hasn't tested any other charge. The valence-band top is the perfect cell's highest level, moved by r²SCAN's step from its k-point to the true top, and the gap of 0.5 eV is HSE06's by our DFT code. These values leave out spin–orbit coupling, which narrows the ground state's gap by 0.09 eV.", "A carrier that is widely spread in r²SCAN isn't shown to be localised in the hybrid. In so small a cell its exchange with itself and the size correction then make its level too deep, so that isn't settled. In our tests such acceptors came out 0.15 to 0.35 eV deeper than measured.", "As the Fermi level rises through the gap, the defect's charge goes from 0 to −1. (0/−1) isn't settled, and came out 0.14 eV above the valence-band top and 0.39 eV below the conduction-band bottom. No positive state was found to be stable in the gap (though the crossing (+1/0) lies only 0.15 eV inside the valence band).", "Counting from the valence-band top, the study from r²SCAN+rVV10's energies, in the same gap, has (0/−1) shallow, about 0.021 eV from the valence-band top by a hydrogen-like model.", "At a charge of −1, it has 7 Ag at 2.79 to 2.91 Å and 2 Cs at 3.81 Å, where Te had 7 Ag at 2.80 to 3.00 Å and 2 Cs at 3.85 Å. At a charge of 0, with one unpaired electron and 45% of the atoms' spin on one Sb and four Te, it has 7 Ag at 2.79 to 2.89 Å and 2 Cs at 3.84 Å, where Te had 7 Ag at 2.80 to 3.00 Å and 2 Cs at 3.85 Å."], "on_the_method": {"known_error": "Only two deep acceptors' levels were checked, which were 0.06 and 0.13 eV deeper than measured."}}, "run_times": {"this_property": ["Our DFT code, r²SCAN single point (36 atoms, 12 k-points): 41 s on 4 vCPUs (AMD EPYC).", "Our DFT code, r²SCAN single point (36 atoms, 40 k-points): 25 s on 16 vCPUs (AMD EPYC).", "Our DFT code, r²SCAN single point with band energies, 2 runs (36 atoms, 32 k-points): 27 s (bands at 3 k-points) and 40 s (bands at 33 k-points) on 16 vCPUs.", "Our DFT code, HSE06 single point, 2 runs (36 atoms, 6 k-points): 3.0 to 3.5 min each on 32 vCPUs (Intel Xeon).", "Our DFT code, HSE06 single point with band energies (36 atoms, 6 k-points, bands at 3 k-points): 6.0 min on 32 vCPUs (Intel Xeon).", "Our DFT code, r²SCAN single point with band energies (36 atoms, 20 k-points, bands at 4 k-points): 49 s on 16 vCPUs (Intel Xeon).", "Our DFT code, r²SCAN DFPT permittivity and Born charges with their ground state (36 atoms, 12 k-points): 21 min on 16 vCPUs (AMD EPYC).", "Our DFT code, r²SCAN DFPT Γ-point phonons with their ground state (36 atoms, 12 k-points): 8.6 h on 16 vCPUs (Intel Xeon).", "pydefect, finite-size charge corrections, 11 runs: 2 to 3 s each on 4 vCPUs, summing to 24 s.", "Its runs, timed or not, include those on the perfect crystal, and the semilocal search for the defect's structures."]}}